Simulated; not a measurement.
{"formula": "Cs4Ag3F10", "space_group": "I4/mmm", "property": "electric field gradients and quadrupole couplings", "method": {"name": "r²SCAN", "program": "dft", "known_error": "In our tests on 74 crystals, none a known magnet or with a U, 83 quadrupole couplings lay typically 10% from the measured ones, but small ones can be far off, and in four salts with nearly degenerate d orbitals Fe's Mössbauer splittings were mostly 1.6 to 3 times too large."}, "notes": ["The gradients are for atoms at rest. Vzz is the tensor's principal value of largest size. A coupling is the size of eQVzz/h, for the isotope's tabulated quadrupole moment Q (Stone, IAEA, INDC(NDS)-0833, 2021). A site's number counts its element's sites in the structure's order.", "The gradients are those of the magnetic state, whose order, uneven filling of the orbitals or slight distortion can give a site a gradient or an asymmetry that the structure's symmetry forbids. Where it makes a site's atoms differ, the largest is given. An NQR line leaves out the hyperfine field of that order, which would split it.", "The remaining notes are on the crystal's structure and ground state.", "Without a U, r²SCAN can turn an insulating oxide or halide with moments into a metal.", "r²SCAN can give a metal moments that are too large, or that the real one lacks, and can choose the wrong order."], "caution": "The crystal's structure or ground state is in some doubt; see the notes after the results.", "structure": {"cell": {"a": 4.452, "c": 32.085}, "sites": [["Cs", "4e", 0, 0, 0.298], ["Cs", "4e", 0, 0, 0.4322], ["Ag", "2a", 0, 0, 0], ["Ag", "4e", 0, 0, 0.1366], ["F", "4c", 0, 0.5, 0], ["F", "4e", 0, 0, 0.0694], ["F", "4e", 0, 0, 0.2041], ["F", "8g", 0, 0.5, 0.1367]], "relaxed_in": "r²SCAN", "starting_structure": "a calculated one from the Alexandria database"}, "values": {"sites": {"Cs1": {"Vzz_1e21_V_per_m2": -0.97, "asymmetry": 0.0, "Vzz_axis": "along c (towards a neighbouring F)", "isotope": "133Cs", "quadrupole_coupling_size_MHz": 0.08, "highest_NQR_line_MHz": 0.017}, "Cs2": {"Vzz_1e21_V_per_m2": 0.07, "asymmetry": 0.0, "Vzz_axis": "along c", "isotope": "133Cs", "quadrupole_coupling_size_MHz": 0.0061, "highest_NQR_line_MHz": 0.0013}, "Ag1": {"Vzz_1e21_V_per_m2": null}, "Ag2": {"Vzz_1e21_V_per_m2": 3.46, "asymmetry": 0.0}, "F1": {"Vzz_1e21_V_per_m2": 15.2, "asymmetry": 0.0}, "F2": {"Vzz_1e21_V_per_m2": 16.6, "asymmetry": 0.0}, "F3": {"Vzz_1e21_V_per_m2": 9.45, "asymmetry": 0.0}, "F4": {"Vzz_1e21_V_per_m2": 14.4, "asymmetry": 0.01}}}, "ground_state": {"method": "r²SCAN", "program": "dft", "energy_above_hull_meV_per_atom": 12, "magnetic_order": "ferromagnetic", "kind_of_order_is_decided_in_this_method": false}, "notes_on_the_results": {"notes": ["In 10²¹ V/m², Vzz comes out as +1.12 (asymmetry 0.00) at Ag1. That isn't given as a value, since it changes much with the k-points.", "At Cs2, a coarser mesh of k-points changes the gradient by 18%.", "At Ag2, F1, F2, F3 and F4, a coarser mesh of k-points may change the gradient by up to a quarter, or by 0.04 × 10²¹ V/m² where it is small.", "The remaining notes are on the crystal's structure and ground state.", "Learned potentials relaxed some other structures of this formula and put them higher, and DFT didn't calculate them, so one may still be lower.", "The magnetic order is undecided, since the lowest states are too close to rank with confidence."]}, "run_times": {"this_property": ["r²SCAN single point with electric field gradients, 2 runs (17 atoms, spin-polarised): 29 s (288 k-points) and 75 s (675 k-points) on 16 vCPUs."]}}